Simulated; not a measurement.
{"formula": "Sm2Zn(SO4)2(TeO3)2", "space_group": "P-1", "property": "effective masses", "method": {"name": "r²SCAN without spin–orbit coupling or phonons, as the bare bands' conductivity masses, averaged over each edge's carriers at 300 K", "program": "Our DFT code and BoltzTraP2 26.3.1"}, "notes": ["A carrier's mass is the harmonic mean over directions.", "The distance to the next band is the least at one k-point, among the states within 0.1 eV of the edge.", "Spin–orbit coupling on its heavy atoms can change the masses markedly.", "Real 4f levels, which are left out, can lie within the gap, and then take the place of a band edge.", "Values are capped at 50 mₑ. A heavier mass is only rough, and the interpolation's noise can make it far too light.", "Coordinates of k are in the reciprocal axes of the conventional cell.", "The remaining notes are on the crystal's structure and ground state.", "Sm is calculated as trivalent, with its 4f electrons held in the core, so their moment and levels are left out. Its PAW file is pslibrary's, regenerated with an added f projector that was set by agreement with VASP.", "Sm's empty 4f level may really lie below the conduction band, and narrow the gap.", "The gap in r²SCAN is usually too narrow, unless a real 4f level lies inside it.", "The ground state's values with spin–orbit coupling are our DFT code's without it, plus the changes that VASP finds in r²SCAN, since our DFT code can't add it with our PAW files that hold 4f electrons in the core."], "caution": "Some of these results are doubtful; see the notes after them.", "values": {"electron_mass_mₑ": 2.8, "electron_masses_by_direction_mₑ": {"at 5° from [11−1]": 1.3, "at 24° from [1−11]": 4.7, "at 3° from [1−1−1]": 14}, "electron_density_of_states_mass_mₑ": 3.6, "effective_density_of_conduction_states_at_300_K_per_cm3": 1.7e+20, "conduction_bottom_at": "zone-boundary point k = (0.5, −0.5, 0)", "distance_to_the_next_conduction_band_eV": 0.26, "hole_mass_mₑ": 5.3, "hole_masses_by_direction_mₑ": {"at 2° from a": 1.9, "at 16° from c": 46, "at 6° from the normal to the ac plane": "over 50"}, "hole_density_of_states_mass_mₑ": 7.4, "effective_density_of_valence_states_at_300_K_per_cm3": 5e+20, "valence_top_at": "zone-boundary point k = (0, 0, 0.5)", "distance_to_the_next_valence_band_eV": 0.34}, "structure": {"cell": {"a": 5.314, "b": 7.912, "c": 8.184, "alpha": 64.3, "beta": 73.12, "gamma": 85.99}, "sites": [["Sm", "2i", 0.0834, 0.2507, 0.5168], ["Zn", "1a", 0, 0, 0], ["Te", "2i", 0.4815, 0.7312, 0.1573], ["S", "2i", 0.2312, 0.7521, 0.7529], ["O", "2i", 0.0964, 0.5918, 0.7591], ["O", "2i", 0.1256, 0.774, 0.929], ["O", "2i", 0.1786, 0.9205, 0.5893], ["O", "2i", 0.2497, 0.9241, 0.1628], ["O", "2i", 0.2542, 0.5647, 0.3911], ["O", "2i", 0.2813, 0.1908, 0.7543], ["O", "2i", 0.4835, 0.2707, 0.281]], "relaxed_in": "r²SCAN", "starting_structure": "a calculated one from the Materials Project"}, "ground_state": {"method": "r²SCAN", "program": "our DFT code", "energy_above_hull_meV_per_atom": 0, "magnetic_order_without_4f_moments": "none"}, "notes_on_the_results": {"notes": ["Holes, whose edge lies at the zone-boundary point k = (0, 0, 0.5): 1.91 mₑ at 2° from a, 45.6 at 16° from c and 64 at 6° from the normal to the ac plane, with a harmonic mean of 5.34. Their density-of-states mass, with all bands and valleys, is 7.38 mₑ. At the edge's own wavevector, the next band lies 0.48 eV lower. Among the states within 0.1 eV of the edge, that vertical distance falls to about 0.34 eV."], "on_the_method": {"known_error": "We have no test on bands as narrow as its holes', whose masses depend strongly on the functional, and whose real carriers often hop as small polarons."}}, "run_times": {"this_property": ["Our DFT code, r²SCAN single point with band energies, 5 runs (21 atoms, 45 k-points): from 13 s (bands at 101 k-points) to 44 s (bands at 309 k-points) on 16 vCPUs, summing to 1.9 min.", "BoltzTraP2, band interpolation and Boltzmann transport (21 atoms, 6 bands, 587 irreducible k-points): 7 s on 4 vCPUs (AMD EPYC).", "Together these used 31 vCPU-minutes."]}}